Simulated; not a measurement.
{"material": "amorphous Dy₀.₉Al₀.₁O₁.₅ on GaN", "family": "amorphous insulators on GaN and silicon carbide", "design": {"channel": "GaN", "host": "Dy", "guest": "Al", "share": 0.1, "nitrogen": 0}, "what": "one cell of amorphous Dy₀.₉Al₀.₁O₁.₅", "formula": "Al4Dy36O60", "method": "Quenched from the melt with the learned potential PET-MAD, which also gave the vibrations, and relaxed with its cell in r²SCAN (our DFT code). The gap with vibrations is from one snapshot, so its difference from the gap at rest is noisy. A gap is at Γ. It passes over one filled level for every 20 anions, and up to as many empty ones that are spread over fewer than ten atoms. The optical permittivity is from r²SCAN in VASP.", "check_against_measurements": {"summary": "Barriers for holes were compared with 18 photoemission values from three groups, mostly of simple oxides on GaN. A change of insulator within one group's values was 0.63 eV off, against 1.03 eV for predicting no change, but among the metal oxides alone it was hardly better than predicting no change. Barriers for electrons failed the same check (1.6 eV off, no better than no change), and oxynitrides, the interface's own dipole and the other properties are unchecked.", "properties": {"barrier for holes": {"bar": "missed, with an error in a change of 0.63 eV, where 0.5 was allowed and predicting no change gives 1.03", "least_change_taken_as_resolved": "0.65 eV"}}, "failed": {"barrier for electrons": "an error in a change of 1.63 eV, against a bar of 0.50 and 1.60 for predicting no change"}}, "known_limit": "Against 12 measured cases on GaN and SiC, ten of this method's conduction edges were within about 0.8 eV, as often high as low. MgO's was about 3 eV too low, and that of an oxide of Al and Ti 1.5 eV too high. So a change in the barrier for electrons between insulators was no better than predicting none. Where our DFT code holds a lanthanide's 4f shell in the core, it uses pslibrary's PAW files with an added f projector. That projector was set by agreement with VASP, so a repeat in VASP isn't wholly independent.", "caveats": ["The learned potential treated Dy as Y. DFT has Dy with its 4f shell in the core, so the edges leave out any 4f levels.", "By our own rule, a cell is partly crystallised if its cations' strongest Bragg peak is over half a perfect crystal's. Glassy ones have 0.15 to 0.4 of it, and some lie between.", "The hybrid's gaps of these glasses can miss those of real films by about 2 eV either way. Silica's is 9.9 eV against a measured 8.9 (Afanas'ev and Stesmans, 2000), and MgO's barriers on GaN are 2.3 eV for holes and 0.1 for electrons, against a measured 1.2 and 2.8 (Supardan and colleagues, 2019)."], "quench_ps": 13.8, "partly_crystallised": false, "density_g_cm3": 7.543, "optical_permittivity_zz": 3.637, "gap_ev": {"r2scan": 3.834, "hse06": 4.815, "dielectric_dependent_pbe0": 5.768, "dielectric_dependent_pbe0_with_vibrations": 5.652}, "cations": {"Al": {"anions_around": 4.0, "median_bond_angstrom": 1.752}, "Dy": {"anions_around": 5.972, "median_bond_angstrom": 2.268}}, "largest_force_left_ev_angstrom": 0.05, "structure_from_learned_potential": {"lattice_angstrom": [[11.5, 0.0, 0.0], [0.0, 11.5, 0.0], [0.0, 0.0, 11.5]], "sites_fractional": [["O", 0.556, 0.0056, 0.5977], ["Dy", 0.4562, 0.9877, 0.7595], ["O", 0.3404, 0.7331, 0.3712], ["O", 0.3316, 0.2444, 0.3812], ["Dy", 0.9714, 0.8636, 0.8618], ["Dy", 0.0234, 0.6984, 0.6404], ["O", 0.107, 0.0406, 0.3249], ["Dy", 0.0006, 0.3132, 0.6534], ["O", 0.3071, 0.0983, 0.6798], ["O", 0.3512, 0.1265, 0.9034], ["Dy", 0.0234, 0.4352, 0.1863], ["O", 0.9653, 0.6147, 0.1286], ["Dy", 0.445, 0.6825, 0.9511], ["O", 0.9069, 0.3224, 0.8272], ["O", 0.4629, 0.4893, 0.9635], ["Dy", 0.4707, 0.0084, 0.2522], ["Dy", 0.7346, 0.9393, 0.2976], ["Dy", 0.42, 0.1389, 0.5179], ["O", 0.6181, 0.7687, 0.943], ["Dy", 0.7151, 0.5919, 0.5337], ["O", 0.9236, 0.6842, 0.8128], ["O", 0.0529, 0.5093, 0.7215], ["Dy", 0.7889, 0.2008, 0.1494], ["Al", 0.2824, 0.2112, 0.7887], ["O", 0.4149, 0.466, 0.2477], ["O", 0.022, 0.1359, 0.5763], ["O", 0.1242, 0.7471, 0.4734], ["O", 0.6135, 0.3134, 0.8826], ["O", 0.7809, 0.5588, 0.9507], ["Dy", 0.9687, 0.676, 0.3454], ["Dy", 0.0181, 0.1971, 0.9442], ["O", 0.7835, 0.8913, 0.8111], ["Dy", 0.496, 0.3, 0.2809], ["O", 0.1548, 0.8097, 0.741], ["O", 0.3341, 0.6291, 0.7961], ["O", 0.1111, 0.0943, 0.0789], ["O", 0.3896, 0.834, 0.6539], ["O", 0.7954, 0.0232, 0.452], ["O", 0.7799, 0.1336, 0.6623], ["Dy", 0.7773, 0.9419, 0.6273], ["Dy", 0.2086, 0.3876, 0.4092], ["Dy", 0.4858, 0.6458, 0.2694], ["Al", 0.8787, 0.3766, 0.3964], ["O", 0.5623, 0.8537, 0.3127], ["O", 0.3591, 0.8551, 0.8829], ["O", 0.8746, 0.0533, 0.229], ["Dy", 0.7278, 0.6987, 0.8013], ["O", 0.9255, 0.3177, 0.079], ["Dy", 0.9616, 0.506, 0.8942], ["Dy", 0.1165, 0.0036, 0.6664], ["O", 0.0808, 0.0285, 0.8475], ["O", 0.8332, 0.3704, 0.5416], ["O", 0.5491, 0.2864, 0.5848], ["O", 0.7988, 0.2563, 0.3403], ["O", 0.4086, 0.1864, 0.1571], ["O", 0.89, 0.6582, 0.5172], ["O", 0.8642, 0.8572, 0.0363], ["Dy", 0.7946, 0.6883, 0.1054], ["Dy", 0.2373, 0.4741, 0.7009], ["O", 0.3706, 0.9831, 0.4191], ["O", 0.089, 0.8008, 0.2426], ["O", 0.8336, 0.7877, 0.2701], ["Al", 0.2994, 0.7724, 0.7585], ["O", 0.3607, 0.34, 0.765], ["O", 0.8766, 0.5029, 0.316], ["Dy", 0.5158, 0.1826, 0.9987], ["O", 0.1718, 0.3398, 0.5829], ["Dy", 0.2209, 0.8872, 0.3507], ["Dy", 0.9585, 0.1256, 0.3992], ["O", 0.6231, 0.6088, 0.1424], ["Dy", 0.5059, 0.8195, 0.5056], ["O", 0.3, 0.9644, 0.173], ["O", 0.1454, 0.5626, 0.3152], ["O", 0.3356, 0.6531, 0.1027], ["Dy", 0.5346, 0.4003, 0.7351], ["O", 0.1064, 0.8421, 0.0052], ["O", 0.8346, 0.1116, 0.9715], ["Dy", 0.2378, 0.9773, 0.982], ["O", 0.1938, 0.3415, 0.1909], ["Dy", 0.1435, 0.6866, 0.1015], ["O", 0.5646, 0.6345, 0.4375], ["O", 0.5614, 0.1428, 0.3723], ["O", 0.6777, 0.7721, 0.6108], ["O", 0.6304, 0.0404, 0.1318], ["O", 0.0221, 0.3189, 0.3699], ["Dy", 0.6371, 0.4594, 0.0249], ["Dy", 0.755, 0.2013, 0.8255], ["Dy", 0.7007, 0.2, 0.5068], ["Dy", 0.2251, 0.1587, 0.2215], ["O", 0.1316, 0.5063, 0.014], ["Al", 0.228, 0.6444, 0.4234], ["O", 0.5953, 0.0661, 0.8715], ["O", 0.6225, 0.2999, 0.1284], ["O", 0.1413, 0.2634, 0.8135], ["O", 0.6521, 0.546, 0.7085], ["Dy", 0.3108, 0.4575, 0.0852], ["Dy", 0.0021, 0.9407, 0.1518], ["O", 0.2695, 0.5409, 0.524], ["Dy", 0.7049, 0.9457, 0.9736], ["O", 0.9619, 0.8889, 0.6545]]}, "structure_after_r2scan": {"lattice_angstrom": [[11.474, -0.306, -0.073], [-0.306, 11.445, -0.172], [-0.073, -0.172, 11.608]], "sites_fractional": [["O", 0.5485, 0.0216, 0.5926], ["Dy", 0.4545, 0.9974, 0.7532], ["O", 0.3361, 0.7418, 0.3711], ["O", 0.3337, 0.2563, 0.3807], ["Dy", 0.9745, 0.8598, 0.8634], ["Dy", 0.0206, 0.6868, 0.6423], ["O", 0.1052, 0.041, 0.3224], ["Dy", 0.001, 0.2936, 0.6612], ["O", 0.3054, 0.0994, 0.6779], ["O", 0.3554, 0.1332, 0.8997], ["Dy", 0.0272, 0.4343, 0.1868], ["O", 0.9643, 0.6094, 0.1284], ["Dy", 0.4412, 0.6858, 0.9459], ["O", 0.9105, 0.319, 0.8339], ["O", 0.4617, 0.4928, 0.956], ["Dy", 0.4703, 0.0157, 0.2542], ["Dy", 0.7363, 0.9324, 0.2941], ["Dy", 0.418, 0.1533, 0.5194], ["O", 0.6208, 0.762, 0.9462], ["Dy", 0.6949, 0.6176, 0.5333], ["O", 0.9225, 0.677, 0.8128], ["O", 0.0532, 0.5048, 0.7262], ["Dy", 0.7881, 0.1976, 0.1528], ["Al", 0.2831, 0.2119, 0.788], ["O", 0.4234, 0.47, 0.2328], ["O", 0.0241, 0.1151, 0.5772], ["O", 0.1207, 0.7503, 0.4755], ["O", 0.6117, 0.311, 0.889], ["O", 0.7754, 0.5549, 0.9489], ["Dy", 0.966, 0.6731, 0.3476], ["Dy", 0.0191, 0.1948, 0.9484], ["O", 0.7868, 0.8853, 0.8118], ["Dy", 0.4996, 0.3087, 0.2797], ["O", 0.1535, 0.8045, 0.7442], ["O", 0.3321, 0.6332, 0.7923], ["O", 0.113, 0.0935, 0.0776], ["O", 0.382, 0.8401, 0.65], ["O", 0.7923, 0.0173, 0.452], ["O", 0.7885, 0.1303, 0.6691], ["Dy", 0.7924, 0.9401, 0.6296], ["Dy", 0.2061, 0.3911, 0.4088], ["Dy", 0.4824, 0.6582, 0.2618], ["Al", 0.8859, 0.3659, 0.3965], ["O", 0.5557, 0.8598, 0.3058], ["O", 0.3624, 0.861, 0.8813], ["O", 0.875, 0.0505, 0.2273], ["Dy", 0.7295, 0.6922, 0.8091], ["O", 0.9282, 0.3089, 0.0816], ["Dy", 0.9618, 0.5034, 0.8959], ["Dy", 0.1226, 0.9916, 0.6669], ["O", 0.0898, 0.0248, 0.8474], ["O", 0.8572, 0.3379, 0.5406], ["O", 0.5618, 0.2845, 0.5974], ["O", 0.7944, 0.2477, 0.3399], ["O", 0.4093, 0.1867, 0.1585], ["O", 0.8812, 0.6584, 0.5167], ["O", 0.866, 0.8577, 0.0355], ["Dy", 0.8008, 0.6888, 0.1031], ["Dy", 0.2356, 0.4742, 0.6978], ["O", 0.3721, 0.9905, 0.4188], ["O", 0.0857, 0.7994, 0.2432], ["O", 0.8366, 0.7855, 0.2715], ["Al", 0.2989, 0.7751, 0.7577], ["O", 0.3589, 0.3414, 0.7488], ["O", 0.8869, 0.4919, 0.3197], ["Dy", 0.5211, 0.1761, 0.0042], ["O", 0.1635, 0.3378, 0.5763], ["Dy", 0.2175, 0.8919, 0.3529], ["Dy", 0.9598, 0.1237, 0.4005], ["O", 0.6295, 0.6144, 0.1505], ["Dy", 0.4949, 0.8357, 0.4996], ["O", 0.2948, 0.9662, 0.175], ["O", 0.1448, 0.5646, 0.3156], ["O", 0.3379, 0.6552, 0.1], ["Dy", 0.5379, 0.3992, 0.7447], ["O", 0.1077, 0.839, 0.0075], ["O", 0.8358, 0.1082, 0.9672], ["Dy", 0.2391, 0.9797, 0.9813], ["O", 0.1962, 0.3433, 0.1871], ["Dy", 0.1456, 0.6883, 0.105], ["O", 0.5493, 0.6492, 0.4322], ["O", 0.5552, 0.1551, 0.3751], ["O", 0.6664, 0.7874, 0.6058], ["O", 0.6287, 0.0436, 0.1279], ["O", 0.0261, 0.3102, 0.358], ["Dy", 0.6292, 0.4629, 0.0328], ["Dy", 0.752, 0.2, 0.8299], ["Dy", 0.7024, 0.1896, 0.5118], ["Dy", 0.2258, 0.1629, 0.2232], ["O", 0.1296, 0.5056, 0.0162], ["Al", 0.2248, 0.6509, 0.4266], ["O", 0.5982, 0.0612, 0.8733], ["O", 0.6261, 0.3022, 0.1311], ["O", 0.1439, 0.2612, 0.8153], ["O", 0.6428, 0.5541, 0.7009], ["Dy", 0.3096, 0.4587, 0.0794], ["Dy", 0.007, 0.9411, 0.155], ["O", 0.2601, 0.5491, 0.5264], ["Dy", 0.7077, 0.9441, 0.9713], ["O", 0.9637, 0.8756, 0.6609]]}, "run_times": ["r²SCAN and HSE06 on the channel's crystal in our DFT code (4 atoms): 11 s on 16 vCPUs (Intel Xeon).", "melt, quench and vibrations of the glass with PET-MAD, 6 runs (100 atoms): 1,409 to 1,731 s each on 4 vCPUs (AMD EPYC).", "r²SCAN relaxation of the glass in our DFT code, 6 runs (100 atoms): 188 to 590 s each on 16 vCPUs (Intel Xeon).", "levels of the glass in our DFT code, once with HSE06 and twice with dielectric-dependent PBE0, 6 runs (100 atoms): 332 to 655 s each on 16 vCPUs (Intel Xeon).", "melt and quench of the insulator on the channel with PET-MAD, 10 runs (282 atoms): 509 to 1,681 s each on 16 vCPUs (AMD EPYC, Intel Xeon).", "r²SCAN relaxation of the stack in our DFT code, 10 runs (372 atoms): 455 to 1,634 s each on 16 vCPUs (Intel Xeon)."]}